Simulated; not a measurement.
{"formula": "PuS2Cl2", "space_group": "C2/m", "property": "effective masses", "method": {"name": "r²SCAN+rVV10 without spin–orbit coupling or phonons, as the bare bands' conductivity masses, averaged over each edge's carriers at 300 K", "program": "The DFT code and BoltzTraP2 26.3.1"}, "notes": ["The layers lie in the ab plane.", "A carrier's mass is the harmonic mean over directions.", "The distance to the next band is the least at one k-point, among the states within 0.1 eV of the edge.", "The masses are averaged over magnetic domains.", "The moments are held in their order, which a real crystal may have lost at 300 K. Another order, even of nearly the same energy, can halve or double a heavy mass.", "Values are capped at 50 mₑ. A heavier mass is only rough, and the interpolation's noise can make it far too light.", "In reality an actinide's 5f bands are much changed by spin–orbit coupling and by correlation, which are left out, so the figures for any edge that is made of them are only a rough guide.", "The remaining notes are on the crystal's structure and ground state.", "A partly filled 5f shell has several states in r²SCAN, and a calculation can end in one that is up to 0.1 eV per atom above the lowest, with another gap and another ranking of the magnetic orders.", "r²SCAN puts the filled 5f levels of plutonium too high and the empty ones too low, so the real gap may be much wider than r²SCAN's, as it was by 1.5 to 2 eV in our tests of three dioxides.", "r²SCAN+rVV10 can choose the wrong magnetic order, or give one to a crystal that really has none."], "caution": "Some of these results are doubtful; see the notes after them.", "values": {"electron_mass_mₑ": "over 50", "electron_masses_by_direction_mₑ": {"along b": "over 50", "at 13° from c": "over 50", "at 13° from the normal to the bc plane": "over 50"}, "electron_mass_within_layers_mₑ": "over 50", "electron_density_of_states_mass_mₑ": 25, "effective_density_of_conduction_states_at_300_K_per_cm3": 3.2e+21, "distance_to_the_next_conduction_band_of_its_spin_eV": 0.13, "hole_mass_mₑ": 6.1, "hole_masses_by_direction_mₑ": {"at 3° from [101]": 2.3, "along b": 35, "along [10−1]": 39}, "hole_mass_within_layers_mₑ": 12, "hole_density_of_states_mass_mₑ": 9.3, "effective_density_of_valence_states_at_300_K_per_cm3": 7.1e+20, "distance_to_the_next_valence_band_of_its_spin_eV": 0.02}, "structure": {"cell": {"a": 6.846, "b": 12.557, "c": 6.69, "beta": 113.5}, "sites": [["Pu", "4g", 0, 0.1505, 0], ["S", "4i", 0.13, 0, 0.3277], ["S", "4i", 0.3233, 0, 0.1619], ["Cl", "8j", 0.2718, 0.3011, 0.2453]], "relaxed_in": "r²SCAN+rVV10", "starting_structure": "a calculated one from the Alexandria database"}, "ground_state": {"method": "r²SCAN+rVV10", "program": "dft", "energy_above_hull_meV_per_atom": 51, "magnetic_order": "antiferromagnetic", "kind_of_order_is_decided_in_this_method": false}, "notes_on_the_results": {"notes": ["Electrons: 490 mₑ along b, 1100 at 13° from c and 1800 at 13° from the normal to the bc plane, with a harmonic mean of 860. Within the layers the mass runs from 490 mₑ along b to 1500 along a, with a harmonic mean of 740. Their density-of-states mass, with all bands and valleys, is 25.3 mₑ. At the edge's own wavevector, the next band of its spin lies 0.14 eV higher. Among the states within 0.1 eV of the edge, that vertical distance falls to about 0.13 eV.", "The gap of these bands, 0.61 eV, is well under HSE06's, 1.36, so their edges may be other states than the real ones, or have other shapes.", "The magnetic cell is twice as large as the crystal's primitive cell. That folds the bands, so the next band can be the same one, brought from another wavevector.", "The remaining notes are on the crystal's structure and ground state.", "The ground state's moments on plutonium are the spins alone, without the orbital moments that spin–orbit coupling brings. The real moments on plutonium, and their order, may be quite different, or they may vanish.", "The magnetic order is undecided, since the lowest states are too close to rank with confidence.", "The gap depends on the order: in r²SCAN+rVV10 and on the same k-points, another state, with a net moment of 4.0 μB per formula unit, has a gap that is 0.10 eV narrower."], "on_the_method": {"known_error": "We have no test on magnets or on bands as narrow as its electrons' and holes', whose masses depend strongly on the functional, and whose real carriers often hop as small polarons."}}, "run_times": {"this_property": ["r²SCAN+rVV10 single point with band energies, 6 runs (20 atoms, 90 k-points, spin-polarised): from 6.3 min (bands at 2 k-points) to 9.5 min (bands at 320 k-points) on 16 vCPUs (Intel Xeon), summing to 50 min.", "BoltzTraP2, band interpolation and Boltzmann transport (20 atoms, 18 bands, 565 irreducible k-points): 10 s on 4 vCPUs (AMD EPYC).", "Together these used 13 vCPU-hours."]}}